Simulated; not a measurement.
{"formula": "MgGaAlSe4", "space_group": "I-4", "property": "Seebeck coefficient against doping and temperature", "of": {"carriers": "holes"}, "method": {"name": "Boltzmann equation at a constant relaxation time, on r²SCAN's bands with spin–orbit coupling and without rVV10", "program": "The DFT code and BoltzTraP2 26.3.1", "known_error": "In our only tests with gaps over 1 eV in r²SCAN, on three oxides and TiCoSb, whose gaps reach 2.2 eV, it fell short of all 14 measured coefficients, typically by a third."}, "notes": ["BoltzTraP2 interpolated the bands from 246 k-points that symmetry leaves distinct, and misses further points near the edges by about 1 meV.", "Each mass is that of one parabolic band with as many holes and the same conductivity or Seebeck coefficient.", "The values without an axis are for grains of all orientations side by side.", "While one sign of carrier conducts, the coefficient depends on how the relaxation time changes with energy, and not on its length. The second set of values has scattering in proportion to the density of states, which in doped crystals missed measurements by more, nearly always falling short, and sometimes had the wrong sign.", "Doping only moves the Fermi level in the static crystal's bands, which is crude at 10²¹ per cm³. Phonon drag and polarons are left out, and whether the crystal can be so doped or so heated isn't calculated.", "The remaining notes are on the crystal's structure and ground state.", "The gap in r²SCAN+rVV10 is typically 20 to 30% too narrow, by our tests."], "caution": "Some of these results are doubtful; see the notes after them.", "structure": {"cell": {"a": 5.734, "c": 10.713}, "sites": [["Mg", "2a", 0, 0, 0], ["Ga", "2c", 0, 0.5, 0.25], ["Al", "2b", 0, 0, 0.5], ["Se", "8g", 0.2318, 0.2414, 0.6338]], "relaxed_in": "r²SCAN+rVV10", "starting_structure": "a calculated one from the Open Quantum Materials Database"}, "values": {"net_doping_per_cm3": [1e+18, 1e+19, 1e+20, 1e+21], "seebeck_coefficient_microvolt_per_K": {"300 K": [571, 376, 203, 79], "600 K": [697, 500, 307, 139], "900 K": [761, 563, 367, 183]}, "seebeck_coefficient_with_scattering_by_density_of_states_microvolt_per_K": {"300 K": [458, 265, 110, 22], "600 K": [592, 395, 207, 59], "900 K": [669, 471, 276, 104]}, "seebeck_coefficient_by_axis_microvolt_per_K": {"a": {"300 K": [577, 382, 203, 73], "600 K": [692, 494, 300, 130], "900 K": [754, 556, 360, 176]}, "c": {"300 K": [559, 366, 203, 89], "600 K": [708, 511, 319, 154], "900 K": [774, 576, 379, 194]}}, "conductivity_over_relaxation_time_1e18_per_ohm_m_s": {"300 K": [0.024, 0.24, 2.3, 19], "600 K": [0.019, 0.19, 1.8, 15], "900 K": [0.014, 0.14, 1.4, 12]}, "conductivity_over_relaxation_time_by_axis_1e18_per_ohm_m_s": {"a": {"300 K": [0.024, 0.24, 2.3, 18], "600 K": [0.018, 0.18, 1.8, 14], "900 K": [0.013, 0.13, 1.3, 11]}, "c": {"300 K": [0.025, 0.24, 2.2, 20], "600 K": [0.019, 0.19, 1.9, 17], "900 K": [0.016, 0.16, 1.5, 14]}}, "fermi_level_below_the_valence_band_top_eV": {"300 K": [-0.1, -0.04, 0.03, 0.16], "600 K": [-0.27, -0.15, -0.03, 0.12], "900 K": [-0.49, -0.31, -0.13, 0.07]}, "conductivity_mass_in_electron_masses": {"300 K": [1.2, 1.2, 1.2, 1.5], "600 K": [1.5, 1.5, 1.5, 1.9], "900 K": [2.0, 2.0, 2.0, 2.4]}, "seebeck_mass_in_electron_masses": {"300 K": [1.8, 1.9, 2.1, 2.7], "600 K": [2.4, 2.4, 2.5, 2.7], "900 K": [2.7, 2.7, 2.7, 2.8]}, "highest_power_factor_over_relaxation_time_1e10_W_per_m_K2_s": {"300 K": 12, "600 K": 29, "900 K": 40}, "doping_at_that_power_factor_per_cm3": {"300 K": 5e+20, "600 K": 8e+20, "900 K": 1e+21}, "seebeck_coefficient_at_that_power_factor_microvolt_per_K": {"300 K": 111, "600 K": 154, "900 K": 183}, "gap_of_these_bands_eV": 2.86}, "ground_state": {"method": "r²SCAN+rVV10", "program": "dft", "energy_above_hull_meV_per_atom": 1, "magnetic_order": "none"}, "notes_on_the_results": {"notes": ["The bands have a gap of 2.86 eV, against a gap of 2.96 eV without spin–orbit coupling.", "Within 0.3 eV of their top, the valence bands have maxima at Γ (one valley) and at Γ (one valley, 0.06 eV lower).", "The highest power factor is sought among the dopings of 10¹⁷ to 10²¹ per cm³ that give the coefficient the carriers' own sign, and leave the Fermi level within 0.5 eV of the gap. At 900 K it is still rising at one of those limits."]}, "run_times": {"this_property": ["r²SCAN single point, 2 runs (7 atoms): 10 s (4×4×4 k-mesh) and 15 s (245 k-points) on 4 vCPUs (AMD EPYC).", "r²SCAN single point with band energies, 2 runs (7 atoms, 4×4×4 k-mesh): 8 s (bands at 3 k-points) and 18 s (bands at 62 k-points) on 4 vCPUs (AMD EPYC).", "r²SCAN+SOC single point with band energies, 3 runs (7 atoms, 4×4×4 k-mesh): from 16 s (bands at 131 k-points) to 32 s (bands at 112 k-points) on 16 vCPUs, summing to 65 s.", "BoltzTraP2, band interpolation and Boltzmann transport (7 atoms, 14 bands, 246 irreducible k-points): 7 s on 4 vCPUs (Intel Xeon).", "BoltzTraP2, band interpolation and search for valleys (7 atoms, 14 bands, 246 irreducible k-points): 3 s on 4 vCPUs (Intel Xeon).", "Together these used 21 vCPU-minutes."]}}